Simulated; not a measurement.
{"formula": "Sr3WN4", "space_group": "Pmn2_1", "property": "point defect", "of": {"defect": "Nb on W's site"}, "method": {"name": "DD-RSH-CAM supercell at one k-point, with the atoms held where r²SCAN left them after a search in PBEsol, and corrected for its size", "program": "VASP 6.6.1, with our DFT code for the band gap and the permittivities, and pydefect 0.10.1 for the correction", "known_error": "Four deep acceptors' levels were 0.4 to 1.2 eV deeper than measured."}, "notes": ["Charges from +3 to −1 were calculated, in a supercell of 64 atoms whose images lie 11.4 Å apart. There, at one mean-value k-point, away from Γ, VASP relaxed 18 defect structures with PBEsol, and then, with r²SCAN, the best at each charge that the defect held. A relaxation stops, often at its first step in the second functional, once it is predicted to gain under 4 meV more in the first or 8 meV in the second, and that gain is counted. One that runs out of steps may have up to 50 meV left. The size correction (after Kumagai and Oba) uses a static permittivity of 8.9 to 11.7 by axis.", "This Nb has no valence electron left to give once the defect's charge is −1, so at +3 the further holes are on the host's atoms. Only the nearest neighbours are listed, so longer bonds may be left out.", "The remaining notes are on the crystal's structure and ground state.", "The gap in r²SCAN is typically 20 to 30% too narrow, by our tests."], "caution": "Some of these results are doubtful; see the notes after them.", "values": {"host_band_gap_eV": 3.81, "stable_charges": [3, 2, 0, -1], "transition_levels": [{"charges": "+3/+2", "above_valence_band_eV": 0.23, "below_conduction_band_eV": 3.58}, {"charges": "+2/0", "above_valence_band_eV": 0.9, "below_conduction_band_eV": 2.91}, {"charges": "0/-1", "above_valence_band_eV": 1.29, "below_conduction_band_eV": 2.53}]}, "structure": {"cell": {"a": 7.922, "b": 6.885, "c": 5.69}, "sites": [["Sr", "2a", 0, 0.1437, 0], ["Sr", "4b", 0.2433, 0.3255, 0.4989], ["W", "2a", 0, 0.821, 0.4662], ["N", "2a", 0, 0.0878, 0.5459], ["N", "2a", 0, 0.8161, 0.142], ["N", "4b", 0.2023, 0.692, 0.5525]], "relaxed_in": "r²SCAN", "starting_structure": "a calculated one from the Open Quantum Materials Database"}, "ground_state": {"method": "r²SCAN", "program": "our DFT code", "energy_above_hull_meV_per_atom": 49, "magnetic_order": "none"}, "notes_on_the_results": {"notes": ["VASP then ran DD-RSH-CAM on six of the defect's structures and on the perfect cell, with the atoms held. Those are the states that were stable in r²SCAN or might become so, with any other spin that lay lowest in PBEsol but that neither of the two could hold, and the hybrid hasn't tested any other charge. The valence-band top is the perfect cell's highest level, moved by r²SCAN's step from its k-point to the true top, and the gap of 3.8 eV is DD-RSH-CAM's by our DFT code. These values leave out spin–orbit coupling, which hardly changes the ground state's gap. DD-RSH-CAM's share of exact exchange falls from 100% at short range to 22% at long range, which is the inverse of the crystal's electronic permittivity, and is half way between at 0.4 Å. Where a band edge is made of d levels whose shell isn't full, DD-RSH-CAM's gap can be far too wide: by 1 to 3 eV in the monoxides from MnO to NiO (Liu et al., 2020, J. Phys.: Condens. Matter 32, 015502). In our tests it is 0.7 eV too wide in TiO₂, whose shell is empty, and in LiCoO₂, whose cobalt has no moment, it is 6.5 eV where HSE06 gives 4.2.", "As the Fermi level rises through the gap, the defect's charge goes from +3 to +2, then 0, then −1. (+3/+2) lies 0.23 eV above the valence-band top and 3.58 eV below the conduction-band bottom. (+2/0) lies 0.90 eV above the valence-band top and 2.91 eV below the conduction-band bottom. It takes more than one electron at once (negative U), and there the charge +1 lies 0.48 eV higher. (0/−1) lies 1.29 eV above the valence-band top and 2.53 eV below the conduction-band bottom.", "Counting from the valence-band top, the study from r²SCAN's energies, in HSE06's gap of 3.1 eV, has (+2/0) unsettled at 0.24 eV; (0/−1) at 0.83 eV. That puts (0/−1) 2.29 eV below HSE06's conduction-band bottom. That study's energy at a charge of 0 isn't plain r²SCAN's, whose self-interaction tends to spread a carrier. The trapped hole's energy is taken from its orbital, as calculated in the same structure without that carrier.", "At a charge of −1, it has 4 N at 1.92 to 1.99 Å, where W had 4 N at 1.85 to 1.90 Å. At a charge of 0, with one unpaired electron and 93% of the atoms' spin on three N and one Nb, it has 4 N at 1.91 to 1.99 Å, where W had 4 N at 1.85 to 1.90 Å. At a charge of +2, with one unpaired electron and 83% of the atoms' spin on two N, it has 5 N at 1.92 to 2.25 Å, where W had 4 N at 1.85 to 1.90 Å, and lies 0.9 Å off the site, and one N atom has moved 1.4 Å off its site, and two N have formed a bond of 1.38 Å. At a charge of +3, it has 3 N at 1.88 to 2.12 Å, where W had 4 N at 1.85 to 1.90 Å (of which 1 N is now 2.31 Å away), and lies 1.1 Å off the site, and one N atom has moved 1.3 Å off its site, and two N have formed a bond of 1.28 Å.", "At a charge of +3, DD-RSH-CAM leaves a force of 2.8 eV/Å, net of any in the perfect cell, on an atom, so that state might gain up to some tenths of an eV by relaxing. With self-interaction taken out, the study in r²SCAN traps a hole 0.83 eV from the valence-band top, at a charge of 0. Methods can differ by half an eV or more on such a carrier, even on one structure.", "Where Nb has a partly filled d or f shell, its levels are less sure, since its structures and spins come from semilocal functionals, and a hybrid too can misplace such a shell. That near the valence-band top, and at so high a charge, (+3/+2) may not lie in the gap at all, given the error of the correction for the cell's size.", "The remaining notes are on the crystal's structure and ground state.", "The crystal lies 49 meV per atom above another structure of this formula, one built by analogy with a form of Sr₃MoN₄, in space group C2/c."]}, "run_times": {"this_property": ["Our DFT code, r²SCAN DFPT permittivity and Born charges with their ground state (16 atoms, 48 k-points, further k-points of its own for the field's response): 66 s on 4 vCPUs (Intel Xeon).", "Our DFT code, RPA@r²SCAN dielectric matrix at one q-point with its ground state (16 atoms, 2 k-points, 1,295 empty bands, 150 eV screening cutoff): 27 s on 16 vCPUs (AMD EPYC).", "Our DFT code, DD-RSH-CAM single point (16 atoms, 36 k-points): 1.8 min on 16 vCPUs (Intel Xeon).", "Our DFT code, DD-RSH-CAM's screened stand-in single point with band energies (16 atoms, 36 k-points, bands at 1 k-point): 1.8 min on 16 vCPUs (Intel Xeon).", "Our DFT code, r²SCAN single point (16 atoms, 36 k-points): 10 s on 4 vCPUs (AMD EPYC).", "Our DFT code, HSE06 single point with band energies (16 atoms, 36 k-points, bands at 1 k-point): 65 s on 16 vCPUs (AMD EPYC).", "Our DFT code, r²SCAN single point with band energies (16 atoms, 90 k-points, bands at 4 k-points): 20 s on 4 vCPUs (AMD EPYC).", "Our DFT code, r²SCAN DFPT Γ-point phonons, permittivity and Born charges with their ground state (16 atoms, 48 k-points, further k-points of its own for the field's response): 57 s on 16 vCPUs (AMD EPYC).", "pydefect, finite-size charge corrections, 29 runs: 2 to 3 s each on 4 vCPUs (AMD EPYC), summing to 72 s.", "Its runs, timed or not, include those on the perfect crystal, and the semilocal search for the defect's structures."]}}